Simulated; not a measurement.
{"formula": "W3TeO12", "space_group": "P1", "property": "surface energy and band edges", "of": {"face": "(1 0 1)", "terminations": ["half a plane of O, with half a plane of O at 0.36 Å, half a plane of O at 0.75 Å and 2 W at 1.40 Å beneath it as cut", "half a plane of O, with half a plane of O at 0.39 Å, half a plane of O at 0.77 Å and Te at 1.45 Å beneath it as cut"]}, "method": {"name": "r²SCAN on a slab", "program": "dft"}, "notes": ["The cut isn't flat, but goes round some atoms.", "The cut breaks 10.5 W–O (1.91 to 2.05 Å) and 2.1 Te–O (1.91 Å) bonds per nm², for the two new faces together.", "The slab's two sides differ, so its energy and stress are their means, and any pair of numbers is in the order of the terminations.", "The slab is bare and stoichiometric. A learned potential (PET-OMat) chose its cut.", "The values leave out spin–orbit coupling.", "The remaining notes are on the crystal's structure and ground state.", "The gap in r²SCAN is typically 20 to 30% too narrow, by our tests."], "caution": "Some of these results are doubtful; see the notes after them.", "values": {"mean_surface_energy_J_per_m2": null, "ionisation_energy_eV": null, "electron_affinity_eV": null}, "structure": {"cell": {"a": 5.147, "b": 5.312, "c": 7.391, "alpha": 87.63, "beta": 89.99, "gamma": 89.99}, "sites": [["W", "1a", 0, 0, 0], ["W", "1a", 0.0048, 0.0465, 0.4999], ["W", "1a", 0.4928, 0.5005, 0.0239], ["Te", "1a", 0.4984, 0.5456, 0.5237], ["O", "1a", 0.0888, 0.0458, 0.2665], ["O", "1a", 0.2, 0.3328, 0.9785], ["O", "1a", 0.207, 0.7552, 0.5687], ["O", "1a", 0.2891, 0.2526, 0.5677], ["O", "1a", 0.2993, 0.8332, 0.9754], ["O", "1a", 0.4083, 0.5448, 0.2713], ["O", "1a", 0.5927, 0.5396, 0.7735], ["O", "1a", 0.7047, 0.2388, 0.066], ["O", "1a", 0.7095, 0.8349, 0.4736], ["O", "1a", 0.7893, 0.3345, 0.4745], ["O", "1a", 0.7969, 0.7386, 0.0647], ["O", "1a", 0.9082, 0.0383, 0.768]], "relaxed_in": "r²SCAN", "starting_structure": "a calculated one from the Materials Project", "slab": {"atoms": 80, "thickness_A": 21.1, "surface_cell": {"a": 5.31, "b": 9.01, "gamma": 88.1}}}, "ground_state": {"method": "r²SCAN", "program": "dft", "energy_above_hull_meV_per_atom": 15, "magnetic_order": "none"}, "notes_on_the_results": {"notes": ["As cut, the slab has an electric field inside, from a polar cut or from charge that passes between its sides, and it wasn't relaxed. Another termination of this face needn't have one. Such a field tilts a slab's levels, and makes its energy depend on its thickness. So its figures are unreliable, and none is given as a value."], "on_the_method": {"known_error": "None applies, since it gives no value."}}, "run_times": {"this_property": ["The learned potential PET-OMat, first guess at the structure, which DFT may not use (16 atoms): 10 s on 4 vCPUs (Intel Xeon).", "The learned potential PET-OMat, screening and relaxations of candidate slabs, 5 runs (at most 128 atoms): from 3.2 min (1 face) to 17 min (13 faces) on 16 vCPUs, summing to 40 min.", "r²SCAN single point, 22 runs: from 9 s (32 atoms, 12 k-points, cell with vacuum) to 6.9 min (192 atoms, 24 k-points, cell with vacuum) on 16 vCPUs (AMD EPYC), summing to 33 min.", "r²SCAN single point, 5 runs: from 16 s (16 atoms, 60 k-points) to 23 s (32 atoms, 6 k-points, cell with vacuum) on 4 vCPUs (AMD EPYC), summing to 1.7 min.", "r²SCAN relaxation in a fixed cell, 5 runs (cell with vacuum): from 23 s (32 atoms, 12 k-points, 9 steps) to 2.9 min (48 atoms, 15 k-points, 10 steps) on 16 vCPUs, summing to 7.0 min.", "r²SCAN single point with band energies (48 atoms, 12 k-points, bands at 29 k-points, cell with vacuum): 55 s on 16 vCPUs (AMD EPYC).", "r²SCAN single point with band energies, 2 runs (16 atoms, bands at 1 k-point): 15 s (32 k-points) and 20 s (54 k-points) on 4 vCPUs (AMD EPYC).", "HSE06 single point, 3 runs: from 25 s (16 atoms, 54 k-points) to 71 s (32 atoms, 12 k-points, cell with vacuum) on 16 vCPUs (AMD EPYC), summing to 2.4 min.", "Together these used 22 vCPU-hours.", "These runs were for 6 cuts of its faces together."]}}